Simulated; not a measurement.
{"material": "Cu(001) on ZnTiO₃(10−14) (ilmenite structure)", "family": "metal films on oxides and halides", "design": {"metal": "Cu(001)", "substrate": "ZnTiO3(10-14)"}, "interface": "Cu(001) on ZnTiO₃(10−14) (ilmenite structure)", "metal_structure": "fcc", "model": "A clean film on a clean face, at 0 K. It is strained to a common cell with at least six of its atoms to a layer, and never to a smaller one or a multiple of that, even where the two lattices match, so it usually meets the face at many different sites. The work of adhesion is the work to part them, or twice the metal's surface energy if that is less. The contact angle follows from it by the Young–Dupré equation.", "method": "r²SCAN+rVV10 with PAW at 450 eV, in the DFT code. The learned potential PET-MAD searched for the face's reconstruction and the film's placing, and DFT relaxed the lowest that it found, with the ceramic's lower half held and the film's outer layers rigid. There is no dipole correction. Each material's crystal and surface energy, and an insulator's band edges, were calculated once beforehand, and aren't among this design's timed runs.", "check_against_measurements": {"summary": "The work of adhesion was compared with published wetting, mostly read at second hand (Harding 1970, Ogino 1973, Li 1992, Gladkikh 2015, and others). Nearly all is of liquid drops, whose works were divided by 0.78, the median ratio of the liquids' measured tensions to the calculated surface energies. On 46 pairs, changes were 0.73 J/m² off, against 0.84 for predicting none, but changes of substrate alone were no better than predicting none, and Fe, Co and Ni on silica came out about 1 J/m² too low. So the least change is supported only for a change of metal. A single contact angle, fitted to all pairs, does better, at 0.60. Pairs that reacted in the laboratory were left out, though some are allowed here, such as Ti on MgO. The angle was not scored, and the height and the barrier are unchecked. Three pairs that were found later, on Y₂O₃ and BaTiO₃, were missed by 0.4 to 0.6 J/m², and leave those figures nearly as they are. Only 16 of the listed crystals were compared, so the rest are unchecked, as are films of Sb, Bi and compounds.", "properties": {"work of adhesion": {"bar": "missed, with an error in a change of 0.73 J/m² where at most 0.45 was allowed, and 73% of signs right where 80% were needed", "least_change_taken_as_resolved": "0.8 J/m²"}}, "failed": {"a work of adhesion's change between two substrates": "an error in a change of 0.68 J/m², against a bar of 0.45 and 0.60 for predicting no change"}}, "warnings": ["There is no Hubbard U, and no spin unless the metal is a magnet, so electrons that pass to the oxide's cations are poorly described."], "work_of_adhesion_J_per_m2": 1.26, "work_to_part_J_per_m2": 1.26, "work_to_part_before_sides_relax_J_per_m2": 2.12, "work_to_part_by_PET_MAD_J_per_m2": 0.87, "contact_angle_degrees": 112, "metal_surface_energy_J_per_m2": 2.02, "ceramic_surface_energy_mean_of_both_faces_J_per_m2": 1.14, "first_layer_above_highest_ceramic_atom_angstrom": 1.44, "first_layer_to_nearest_ceramic_atom": {"Cu–O": {"least_angstrom": 1.96, "mean_angstrom": 2.4}, "Cu–Ti": {"least_angstrom": 2.87, "mean_angstrom": 3.31}, "Cu–Zn": {"least_angstrom": 2.58, "mean_angstrom": 3.02}}, "in_the_top_angstrom_of_a_cell_of_the_bare_face": "3 O and 1 Ti", "area_angstrom2": 37.6, "film_principal_strains": [0.0047, -0.015], "angle_as_laid_between_film_shortest_in_plane_bond_and_face_shortest_repeat_degrees": 0.0, "k_mesh": [5, 4, 1], "electron_barrier_with_HSE06_edges_eV": 1.63, "ceramic_HSE06_gap_on_its_mesh_eV": 4.86, "barrier_range_over_the_middle_atoms_eV": 0.21, "barrier_definition": "The bulk's HSE06 conduction edge, lined up on the electrostatic potential at the slab's middle atoms, less the slab's r²SCAN+rVV10 Fermi level. The range is the span of those atoms' line-ups. That span is between single sites of a thin, relaxed slab, and isn't the mean's error. In 173 test designs the innermost atoms alone moved the mean by at most about 0.25 eV.", "bulk_HSE06_and_r2SCAN_edges_seconds_on_16_CPUs": 42, "crystals": ["ZnTiO₃ is indexed in R-3, with a = 5.060 Å, c = 13.821 Å, as DFT relaxed it. It started from the Materials Project's entry mp-14142, which PET-MAD relaxed first."], "structure_relaxed_by_PET_MAD": {"cell_angstrom": [[-2.845, 4.184, 0.0], [-6.152, -4.184, 0.0], [0.0, 0.0, 28.408]], "elements": ["O", "O", "O", "Ti", "Zn", "Zn", "Ti", "O", "O", "O", "O", "O", "O", "Ti", "Zn", "Zn", "Ti", "O", "O", "O", "O", "O", "O", "Ti", "Zn", "Zn", "Ti", "O", "O", "O", "O", "O", "O", "Ti", "Zn", "Zn", "Ti", "O", "O", "O", "Cu", "Cu", "Cu", "Cu", "Cu", "Cu", "Cu", "Cu", "Cu", "Cu", "Cu", "Cu", "Cu", "Cu", "Cu", "Cu", "Cu", "Cu", "Cu", "Cu", "Cu", "Cu", "Cu", "Cu"], "positions_angstrom": [[-6.802, -0.407, 5.5], [-3.359, 2.969, 6.198], [-4.356, -2.062, 6.19], [-8.301, 0.17, 6.454], [-5.315, 2.352, 6.655], [-2.583, 1.361, 7.048], [-5.7, -1.007, 6.8], [-6.77, -2.7, 7.012], [-4.623, 0.599, 7.207], [-7.396, -0.216, 7.992], [-2.479, -0.523, 8.17], [-5.168, -1.37, 8.869], [-3.055, 1.973, 8.982], [-4.18, 0.177, 9.166], [-7.226, -1.888, 9.307], [-7.356, 1.056, 9.562], [-4.332, 3.15, 9.673], [-5.409, 1.385, 9.889], [-0.46, 0.512, 9.955], [-3.132, -0.254, 10.688], [-7.247, -0.669, 10.942], [-3.763, 2.727, 11.632], [-4.988, -2.332, 11.701], [-6.043, -4.093, 11.936], [-3.029, -2.041, 11.932], [-3.081, 0.976, 12.266], [-6.278, -1.208, 12.44], [-1.151, 1.264, 12.621], [-5.245, 0.394, 12.727], [-7.904, -0.393, 13.49], [-3.005, -0.78, 13.538], [-5.694, -1.578, 14.41], [-3.592, 1.766, 14.458], [-4.685, 0.013, 14.58], [-1.713, 2.218, 15.061], [-5.106, -3.358, 15.109], [-2.034, -1.182, 15.016], [-5.906, 1.142, 15.413], [-1.037, 0.339, 15.406], [-3.61, -0.564, 16.046], [-11.518, -0.084, 17.63], [-9.463, 1.225, 17.371], [-13.703, -1.436, 17.486], [-12.864, 2.041, 17.644], [-10.813, 3.356, 17.398], [-15.055, 0.721, 17.415], [-13.3, 0.282, 19.331], [-11.152, 1.659, 19.325], [-9.165, 3.074, 19.262], [-11.856, -1.832, 19.321], [-9.758, -0.417, 19.315], [-7.749, 0.977, 19.249], [-11.519, -0.074, 21.128], [-9.468, 1.32, 21.128], [-13.57, -1.469, 21.128], [-12.942, 2.018, 21.128], [-10.891, 3.412, 21.128], [-14.992, 0.623, 21.128], [-13.256, 0.274, 22.908], [-11.205, 1.669, 22.908], [-9.154, 3.064, 22.908], [-11.833, -1.818, 22.908], [-9.782, -0.423, 22.908], [-7.732, 0.972, 22.908]]}, "structure_relaxed_by_DFT": {"cell_angstrom": [[-2.845, 4.184, 0.0], [-6.152, -4.184, 0.0], [0.0, 0.0, 28.408]], "elements": ["O", "O", "O", "Ti", "Zn", "Zn", "Ti", "O", "O", "O", "O", "O", "O", "Ti", "Zn", "Zn", "Ti", "O", "O", "O", "O", "O", "O", "Ti", "Zn", "Zn", "Ti", "O", "O", "O", "O", "O", "O", "Ti", "Zn", "Zn", "Ti", "O", "O", "O", "Cu", "Cu", "Cu", "Cu", "Cu", "Cu", "Cu", "Cu", "Cu", "Cu", "Cu", "Cu", "Cu", "Cu", "Cu", "Cu", "Cu", "Cu", "Cu", "Cu", "Cu", "Cu", "Cu", "Cu"], "positions_angstrom": [[-6.802, -0.407, 5.5], [-3.359, 2.969, 6.198], [-4.356, -2.062, 6.19], [-8.301, 0.17, 6.454], [-5.315, 2.352, 6.655], [-2.583, 1.361, 7.048], [-5.7, -1.007, 6.8], [-6.77, -2.7, 7.012], [-4.623, 0.599, 7.207], [-7.396, -0.216, 7.992], [-2.479, -0.523, 8.17], [-5.168, -1.37, 8.869], [-3.055, 1.973, 8.982], [-4.18, 0.177, 9.166], [-7.226, -1.888, 9.307], [-7.356, 1.056, 9.562], [-4.332, 3.15, 9.673], [-5.409, 1.385, 9.889], [-0.46, 0.512, 9.955], [-3.132, -0.254, 10.688], [-7.241, -0.668, 10.924], [-3.757, 2.723, 11.61], [-4.983, -2.34, 11.664], [-6.029, -4.102, 11.934], [-3.031, -2.054, 11.937], [-3.071, 0.979, 12.282], [-6.268, -1.22, 12.434], [-1.138, 1.263, 12.601], [-5.24, 0.386, 12.703], [-7.887, -0.391, 13.463], [-2.998, -0.787, 13.506], [-5.667, -1.592, 14.378], [-3.567, 1.752, 14.398], [-4.669, 0.002, 14.559], [-1.706, 2.202, 15.067], [-5.102, -3.383, 15.133], [-2.006, -1.191, 14.978], [-5.866, 1.136, 15.405], [-1.03, 0.33, 15.344], [-3.587, -0.561, 16.01], [-11.508, -0.058, 17.566], [-9.475, 1.28, 17.361], [-13.676, -1.439, 17.443], [-12.906, 2.034, 17.605], [-10.871, 3.37, 17.363], [-15.076, 0.697, 17.386], [-13.305, 0.281, 19.267], [-11.182, 1.672, 19.266], [-9.175, 3.084, 19.211], [-11.867, -1.82, 19.26], [-9.777, -0.407, 19.265], [-7.764, 0.992, 19.194], [-11.535, -0.065, 21.052], [-9.484, 1.329, 21.052], [-13.585, -1.46, 21.052], [-12.957, 2.027, 21.052], [-10.906, 3.421, 21.052], [-15.008, 0.632, 21.052], [-13.271, 0.283, 22.833], [-11.221, 1.678, 22.833], [-9.17, 3.073, 22.833], [-11.849, -1.809, 22.833], [-9.798, -0.414, 22.833], [-7.747, 0.981, 22.833]]}, "run_times": ["search of a film's placings with PET-MAD (64 atoms): 61 s on 16 vCPUs (AMD EPYC).", "r²SCAN+rVV10 relaxation of a slab, 5 runs (24 to 64 atoms): 25 to 260 s each on 16 vCPUs (AMD EPYC, Intel Xeon).", "r²SCAN+rVV10 levels of a slab (64 atoms): 134 s on 16 vCPUs (Intel Xeon)."]}